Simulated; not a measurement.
{"formula": "NaLa2TaO6", "space_group": "P2_1/c", "property": "effective masses", "method": {"name": "r²SCAN without spin–orbit coupling or phonons, as the bare bands' conductivity masses, averaged over each edge's carriers at 300 K", "program": "The DFT code and BoltzTraP2 26.3.1"}, "notes": ["A carrier's mass is the harmonic mean over directions.", "The distance to the next band is the least at one k-point, among the states within 0.1 eV of the edge.", "Coordinates of k are in the reciprocal axes of the conventional cell.", "The remaining notes are on the crystal's structure and ground state.", "In a wide-gap oxide of Ti, V, Nb, Ta, Mo or W, the gap in r²SCAN is typically 0 to 15% below the measured edge of absorption, by our tests."], "caution": "Some of these results are doubtful; see the notes after them.", "structure": {"cell": {"a": 5.692, "b": 5.975, "c": 9.882, "beta": 124.32}, "sites": [["Na", "2a", 0, 0, 0], ["La", "4e", 0.2293, 0.0587, 0.7456], ["Ta", "2d", 0.5, 0, 0.5], ["O", "4e", 0.1634, 0.1753, 0.4489], ["O", "4e", 0.2615, 0.7226, 0.4304], ["O", "4e", 0.3884, 0.0521, 0.2718]], "relaxed_in": "r²SCAN", "starting_structure": "a calculated one from the Materials Project"}, "values": {"electron_mass_mₑ": 3.6, "electron_masses_by_direction_mₑ": {"along b": 1.9, "at 23° from [101]": 4.4, "at 12° from [10−1]": 11}, "electron_density_of_states_mass_mₑ": 3.8, "effective_density_of_conduction_states_at_300_K_per_cm3": 1.9e+20, "conduction_bottom_at": "Γ", "distance_to_the_next_conduction_band_eV": 0.0, "hole_mass_mₑ": 4.7, "hole_masses_by_direction_mₑ": {"along b": 3.2, "at 7° from c": 5.1, "at 7° from the normal to the bc plane": 7.5}, "hole_density_of_states_mass_mₑ": 10, "effective_density_of_valence_states_at_300_K_per_cm3": 8.4e+20, "valence_top_at": "near k = (0.2, 0.43, −0.03)", "distance_to_the_next_valence_band_eV": 0.0}, "ground_state": {"method": "r²SCAN", "program": "dft", "energy_above_hull_meV_per_atom": 0, "magnetic_order": "none"}, "notes_on_the_results": {"notes": ["HSE06 puts the conduction bottom at zone-boundary point k = (0.5, 0, 0), so the electrons' masses may differ from these."], "on_the_method": {"known_error": "We have no test on bands as narrow as its electrons' and holes', whose masses depend strongly on the functional, and whose real carriers often hop as small polarons."}}, "run_times": {"this_property": ["r²SCAN single point with band energies, 5 runs (20 atoms, 36 k-points): from 11 s (bands at 63 k-points) to 31 s (bands at 320 k-points) on 16 vCPUs (AMD EPYC), summing to 1.8 min.", "r²SCAN single point with band energies (20 atoms, 36 k-points, bands at 1 k-point): 14 s on 4 vCPUs (AMD EPYC).", "BoltzTraP2, band interpolation and Boltzmann transport (20 atoms, 11 bands, 582 irreducible k-points): 10 s on 4 vCPUs (AMD EPYC).", "Together these used 30 vCPU-minutes."]}}